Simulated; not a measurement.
{"formula": "Ag2CuFeO4", "space_group": "P2/m", "property": "effective masses", "method": {"name": "r²SCAN+U without spin–orbit coupling or phonons, as the bare bands' conductivity masses, averaged over each edge's carriers at 300 K", "program": "The DFT code and BoltzTraP2 26.3.1", "known_error": "We have no test on magnets, whose masses depend strongly on the functional and the U."}, "notes": ["A carrier's mass is the harmonic mean over directions.", "The distance to the next band is the least at one k-point, among the states within 0.1 eV of the edge.", "The masses are averaged over magnetic domains.", "The moments are held in their order, which a real crystal may have lost at 300 K. Another order, even of nearly the same energy, can halve or double a heavy mass.", "The magnetic cell is 4 times as large as the crystal's primitive cell. That folds the bands, so the next band can be the same one, brought from another wavevector.", "These masses can depend strongly on the U, and with the same U two codes differed by a quarter in one of our tests. Real carriers in such a crystal may hop as small polarons, which are left out.", "The remaining notes are on the crystal's structure and ground state.", "r²SCAN binds monovalent Cu in oxides too weakly against divalent Cu and the metal, by about 0.1 eV for each Cu atom in our test against measurement. So it makes Cu₂O unstable against CuO and Cu, though the real one is stable.", "r²SCAN+U can choose the wrong magnetic order, or give one to a crystal that really has none."], "caution": "Some of these results are doubtful; see the notes after them.", "structure": {"cell": {"a": 5.185, "b": 3.009, "c": 6.427, "beta": 105.42}, "sites": [["Ag", "1a", 0, 0, 0], ["Ag", "1e", 0.5, 0.5, 0], ["Cu", "1f", 0, 0.5, 0.5], ["Fe", "1g", 0.5, 0, 0.5], ["O", "2m", 0.1076, 0, 0.335], ["O", "2n", 0.3858, 0.5, 0.6654]], "relaxed_in": "r²SCAN+U (U = 2.5 eV on Fe)", "starting_structure": "a calculated one, made by putting other elements into a structure from the Materials Project or the Crystallography Open Database and relaxing it with the learned potential PET-OMat"}, "values": {"electron_mass_mₑ": 1.8, "electron_masses_by_direction_mₑ": {"at 8° from a": 1.2, "along b": 1.4, "at 8° from the normal to the ab plane": 7.2}, "electron_density_of_states_mass_mₑ": 2.5, "effective_density_of_conduction_states_at_300_K_per_cm3": 9.9e+19, "distance_to_the_next_conduction_band_of_its_spin_eV": 0.08, "hole_mass_mₑ": 2.0, "hole_masses_by_direction_mₑ": {"normal to the bc plane": 1.6, "along b": 1.7, "along c": 3.2}, "hole_density_of_states_mass_mₑ": 3.9, "effective_density_of_valence_states_at_300_K_per_cm3": 1.9e+20, "distance_to_the_next_valence_band_of_its_spin_eV": 0.1}, "ground_state": {"method": "r²SCAN+U", "program": "dft", "energy_above_hull_meV_per_atom": 8, "magnetic_order": "antiferromagnetic"}, "notes_on_the_results": {"notes": ["The gap of these bands, 0.42 eV, is well under HSE06's, 1.31, but HSE06 can overstate the gaps of such compounds, so either may be the nearer.", "The real crystal may be a metal, without these band edges.", "The remaining notes are on the crystal's structure and ground state.", "In its magnetic order, a distortion shifts atoms by up to 0.01 Å, which is averaged out in the structure that is given.", "The crystal has moments on Cu, which has no U, and in our tests on such compounds the gap in r²SCAN+U was typically a third of HSE06's."]}, "run_times": {"this_property": ["r²SCAN+U single point with band energies, 9 runs (32 atoms, 256 k-points, spin-polarised): from 2.1 min (bands at 71 k-points) to 3.6 min (bands at 160 k-points) on 16 vCPUs (AMD EPYC), summing to 28 min.", "BoltzTraP2, band interpolation and Boltzmann transport (32 atoms, 20 bands, 591 irreducible k-points): 11 s on 4 vCPUs (AMD EPYC).", "Together these used 7.4 vCPU-hours."]}}